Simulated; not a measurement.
{"formula": "CuHfNS", "space_group": "R-3m", "property": "band gap under pressure", "method": {"name": "r²SCAN, from cells of slightly less and more volume with the shape and atoms relaxed, at 0 K", "program": "dft", "known_error": "In our tests of r²SCAN on nine mostly stiff crystals without moments, the gap's dE/d ln V was on average 1.0 eV from the measured one and its dE/dP 7 meV per GPa, though a soft crystal's error per GPa can be many times that."}, "notes": ["The slopes leave out spin–orbit coupling, which can change them.", "The remaining notes are on the crystal's structure and ground state.", "r²SCAN puts Cu's and Ag's filled d levels too high, so such a compound's gap is typically 0.6 to 1.1 eV too narrow, and can close."], "structure": {"cell": {"a": 3.634, "c": 29.394}, "sites": [["Cu", "6c", 0, 0, 0.1908], ["Hf", "6c", 0, 0, 0.377], ["N", "6c", 0, 0, 0.3042], ["S", "6c", 0, 0, 0.1084]], "relaxed_in": "r²SCAN", "starting_structure": "a calculated one from the Alexandria database"}, "values": {"gap_slope_with_pressure_meV_per_GPa": 20.1, "gap_slope_with_log_volume_eV": -3.07, "least_direct_gap_slope_with_log_volume_eV": -4.49, "hydrostatic_bulk_modulus_GPa": 153}, "ground_state": {"method": "r²SCAN", "program": "dft", "energy_above_hull_meV_per_atom": 58, "band_gap_eV": 1.12, "band_gap_with_spin_orbit_eV": 1.08, "magnetic_order": "none"}, "notes_on_the_results": {"notes": ["With 2% less and more volume (steps of 0.02 in ln V), and the shape and atoms relaxed, the pressure changes by +3.19 and −2.91 GPa, which is a bulk modulus of 153 GPa. Each 1% of volume changes a by 0.30% and c by 0.40%.", "The r²SCAN gap changes by +60 meV when squeezed and by −63 meV when stretched, so dE/d ln V is −3.07 eV and dE/dP is 20.1 meV per GPa.", "The least direct gap changes by +89 meV when squeezed and by −90 meV when stretched, so its dE/d ln V is −4.49 eV and its dE/dP is 29.5 meV per GPa."]}, "run_times": {"this_property": ["r²SCAN relaxation in a fixed cell, 5 runs (8 atoms, 432 k-points): from 7 s (2 steps) to 14 s (4 steps) on 16 vCPUs (Intel Xeon), summing to 54 s.", "r²SCAN single point with band energies, 3 runs (8 atoms, 100 k-points, bands at 43 k-points): 9 s each on 4 vCPUs (Intel Xeon), summing to 27 s.", "Together these used 16 vCPU-minutes."]}}